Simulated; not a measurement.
{"formula": "Sc3RuGa3Ge2", "space_group": "P-62m", "property": "Bader charges", "method": {"name": "r²SCAN, with Bader's analysis of the density", "program": "our DFT code", "known_error": "In our tests on over 100 crystals, our DFT code's and VASP's mean charges of an element differed by 0.01 e in the median, and by about 0.3 e at most, in perchlorates, where our DFT code's match a calculation with all the electrons."}, "notes": ["A Bader charge is not an oxidation state: in a salt it's usually smaller, and in an alloy it also counts how the atoms share the space.", "Our own script averages the atoms' charges, and gives any maximum of the density on a bond between two like atoms of a non-metal or metalloid to those atoms.", "Electrons between the atoms, as in an electride, count as an atom's unless the density has a maximum there."], "values": {"mean_charges_e": {"Sc": 1.54, "Ru": -1.38, "Ga": -0.06, "Ge": -1.54}, "mean_basin_volumes_Å3": {"Sc": 11.5, "Ru": 22.0, "Ga": 16.5, "Ge": 25.1}}, "structure": {"cell": {"a": 6.659, "c": 4.068}, "sites": [["Sc", "3f", 0.4155, 0, 0], ["Ru", "1a", 0, 0, 0], ["Ga", "3g", 0.7629, 0, 0.5], ["Ge", "2d", "1/3", "2/3", 0.5]], "relaxed_in": "r²SCAN", "starting_structure": "a calculated one from the Alexandria database"}, "ground_state": {"method": "r²SCAN", "program": "our DFT code", "energy_above_hull_meV_per_atom": 0, "magnetic_order": "none"}, "run_times": {"this_property": ["Our DFT code, r²SCAN single point with Bader charges (9 atoms, 768 k-points): 37 s on 4 vCPUs (AMD EPYC)."]}}